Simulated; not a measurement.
{"formula": "C20H20N4", "space_group": "P-1", "property": "electric field gradients and quadrupole couplings", "method": {"name": "r²SCAN+rVV10", "program": "dft", "known_error": "In our tests on 74 crystals, 83 quadrupole couplings of various elements lay typically 10% from the measured ones, and within 25% four times in five, though small ones can be far off."}, "notes": ["The gradients are for atoms at rest. Vzz is the tensor's principal value of largest size. A coupling is the size of eQVzz/h, for the isotope's tabulated quadrupole moment Q (Stone, IAEA, INDC(NDS)-0833, 2021). A site's number counts its element's sites in the structure's order.", "Our tests had no ²H, and no ¹⁴N in a molecule. Where water or a CH₃, NH₃ or NH₄ group turns, a measured coupling is an average, and can be far smaller.", "The remaining notes are on the crystal's structure and ground state.", "In a crystal of molecules, the gap in r²SCAN+rVV10 was typically 35 to 45% narrower than by G₀W₀ in our tests."], "values": {"sites": {"C1": {"Vzz_1e21_V_per_m2": 2.06, "asymmetry": 0.31}, "C2": {"Vzz_1e21_V_per_m2": 2.17, "asymmetry": 0.44}, "C3": {"Vzz_1e21_V_per_m2": 2.89, "asymmetry": 0.04}, "C4": {"Vzz_1e21_V_per_m2": 1.7, "asymmetry": 0.55}, "C5": {"Vzz_1e21_V_per_m2": 3.16, "asymmetry": 0.26}, "C6": {"Vzz_1e21_V_per_m2": -3.82, "asymmetry": 0.06}, "C7": {"Vzz_1e21_V_per_m2": 3.01, "asymmetry": 0.26}, "C8": {"Vzz_1e21_V_per_m2": 3.44, "asymmetry": 0.2}, "C9": {"Vzz_1e21_V_per_m2": 2.71, "asymmetry": 0.15}, "C10": {"Vzz_1e21_V_per_m2": -1.98, "asymmetry": 0.05}, "H1": {"Vzz_1e21_V_per_m2": 2.75, "asymmetry": 0.05, "isotope": "2H", "quadrupole_coupling_size_MHz": 0.19, "highest_NQR_line_MHz": 0.145}, "H2": {"Vzz_1e21_V_per_m2": 2.54, "asymmetry": 0.04, "isotope": "2H", "quadrupole_coupling_size_MHz": 0.176, "highest_NQR_line_MHz": 0.134}, "H3": {"Vzz_1e21_V_per_m2": 2.89, "asymmetry": 0.05, "isotope": "2H", "quadrupole_coupling_size_MHz": 0.2, "highest_NQR_line_MHz": 0.153}, "H4": {"Vzz_1e21_V_per_m2": 2.78, "asymmetry": 0.07, "isotope": "2H", "quadrupole_coupling_size_MHz": 0.192, "highest_NQR_line_MHz": 0.147}, "H5": {"Vzz_1e21_V_per_m2": 2.6, "asymmetry": 0.05, "isotope": "2H", "quadrupole_coupling_size_MHz": 0.18, "highest_NQR_line_MHz": 0.137}, "H6": {"Vzz_1e21_V_per_m2": 2.71, "asymmetry": 0.05, "isotope": "2H", "quadrupole_coupling_size_MHz": 0.187, "highest_NQR_line_MHz": 0.143}, "H7": {"Vzz_1e21_V_per_m2": 2.8, "asymmetry": 0.07, "isotope": "2H", "quadrupole_coupling_size_MHz": 0.193, "highest_NQR_line_MHz": 0.148}, "H8": {"Vzz_1e21_V_per_m2": 2.53, "asymmetry": 0.05, "isotope": "2H", "quadrupole_coupling_size_MHz": 0.175, "highest_NQR_line_MHz": 0.133}, "H9": {"Vzz_1e21_V_per_m2": 2.87, "asymmetry": 0.06, "isotope": "2H", "quadrupole_coupling_size_MHz": 0.198, "highest_NQR_line_MHz": 0.152}, "H10": {"Vzz_1e21_V_per_m2": 2.47, "asymmetry": 0.07, "isotope": "2H", "quadrupole_coupling_size_MHz": 0.171, "highest_NQR_line_MHz": 0.131}, "N1": {"Vzz_1e21_V_per_m2": -10.9, "asymmetry": 0.07, "Vzz_axis": "at 71° to its shortest bond (to C)", "isotope": "14N", "quadrupole_coupling_size_MHz": 5.39, "highest_NQR_line_MHz": 4.14}, "N2": {"Vzz_1e21_V_per_m2": -7.84, "asymmetry": 0.17, "Vzz_axis": "towards a neighbouring C", "isotope": "14N", "quadrupole_coupling_size_MHz": 3.87, "highest_NQR_line_MHz": 3.07}}}, "structure": {"cell": {"a": 6.458, "b": 8.005, "c": 8.555, "alpha": 82.53, "beta": 69.73, "gamma": 72.8}, "sites": [["C", "2i", 0.0019, 0.172, 0.0153], ["C", "2i", 0.1972, 0.0155, 0.0265], ["C", "2i", 0.2749, 0.8343, 0.3738], ["C", "2i", 0.2917, 0.7102, 0.1092], ["C", "2i", 0.3013, 0.3987, 0.6412], ["C", "2i", 0.3162, 0.2837, 0.3874], ["C", "2i", 0.3705, 0.8366, 0.4955], ["C", "2i", 0.3895, 0.7186, 0.2431], ["C", "2i", 0.3988, 0.3972, 0.762], ["C", "2i", 0.4167, 0.2804, 0.5119], ["H", "2i", 0.0678, 0.2855, 0.9656], ["H", "2i", 0.1204, 0.7975, 0.8577], ["H", "2i", 0.1109, 0.9243, 0.3776], ["H", "2i", 0.138, 0.4906, 0.6459], ["H", "2i", 0.2214, 0.5963, 0.1385], ["H", "2i", 0.2794, 0.0449, 0.1075], ["H", "2i", 0.2823, 0.9279, 0.5961], ["H", "2i", 0.3261, 0.9899, 0.9009], ["H", "2i", 0.3089, 0.4876, 0.8632], ["H", "2i", 0.4347, 0.6832, -0.0098], ["N", "2i", 0.1104, 0.8628, 0.0936], ["N", "2i", 0.2313, 0.2906, 0.2867]], "relaxed_in": "r²SCAN+rVV10", "starting_structure": "a measured one from the Crystallography Open Database"}, "ground_state": {"method": "r²SCAN+rVV10", "program": "dft", "energy_above_hull_meV_per_atom": 202, "magnetic_order": "none"}, "notes_on_the_results": {"notes": ["By Löwdin's projections, N1's p orbital along the axis of Vzz holds 1.68 electrons, and the two across it 1.13 each on average; N2's p orbital along the axis of Vzz holds 1.49 electrons, and the two across it 1.12 each on average. These counts move charge from anions to cations, so they compare only between sites with like neighbours, and to about 0.03 electron. In our tests such counts followed large changes of a gradient, but not always those of about 10%."]}, "run_times": {"this_property": ["r²SCAN+rVV10 single point with electric field gradients (44 atoms, 120 k-points): 13 s on 16 vCPUs (AMD EPYC).", "r²SCAN+rVV10 single point (44 atoms, 120 k-points): 24 s on 16 vCPUs (AMD EPYC).", "Together these used 9.9 vCPU-minutes."]}}